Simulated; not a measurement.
{"formula": "NaTlRuBr6", "space_group": "C2", "property": "relaxed structure and formation energy", "method": {"name": "r²SCAN+rVV10", "program": "our DFT code"}, "notes": ["A learned potential took the relaxation's first steps, and DFT finished it. No distortion of lower symmetry was looked for, except any that an order of spins or orbitals brings, so the crystal may be unstable against one.", "The values with spin–orbit coupling rest on a further run, with no atom moved and the spins started along c. All the others leave it out. In our tests on six compounds, our DFT code and VASP differed by 0.01 eV per atom on average in the coupling's effect on the formation energy.", "The hull is built from a list of measured and predicted phases of these elements, in the same method. Most of those were relaxed by a learned potential and then loosely by DFT, which in a few left the potential's cell as it was.", "In our tests the cohesive energies of 22 transition metals missed by 0.4 eV per atom on average, and a compound carries its elements' errors in proportion.", "Without spin–orbit coupling, which lowers free atoms of Tl, Pb, Bi and Po, the cohesive energy is too high.", "A label such as Br1 counts that element's sites, in the structure's order.", "The formation energy is relative to bcc Na, hcp Tl, hcp Ru and solid Br₂.", "Our list of phases has no other structure of this formula, so none was compared.", "Its gap is called direct or indirect in the zone of the magnetic cell, which is twice as large as the crystal's primitive cell and folds its bands.", "Without a U, the gap in r²SCAN+rVV10 of a compound with moments on an open d shell can be several times too narrow.", "The magnetic orders were compared without spin–orbit coupling, which is strong on Ru, and can change which is lowest.", "r²SCAN+rVV10 can choose the wrong magnetic order, or give one to a crystal that really has none."], "caution": "Some of these results are doubtful; see the notes after them.", "values": {"formation_energy_eV_per_atom": -0.763, "energy_above_hull_meV_per_atom": 71, "cohesive_energy_eV_per_atom": 2.88, "band_gap_eV": 0.37, "gap_is_direct": false, "least_direct_gap_eV": 0.48, "density_g_per_cm3": 4.72, "volume_Å3_per_atom": 31.55, "magnetic_order": "antiferromagnetic", "kind_of_order_is_decided_in_this_method": true, "net_moment_μB_per_formula_unit": 0.0, "formation_energy_with_spin_orbit_eV_per_atom": -0.744, "band_gap_with_spin_orbit_eV": 0.29, "dimensions_of_bonding": 3, "is_polar": true, "nearest_neighbours_Å": {"Ru–Br": 2.49, "Na–Br": 2.87, "Tl–Br": 3.19}, "neighbours": {"Na": "6 Br (2 at 2.87 and 4 at 2.91 Å) [NaBr₆ octahedron, angles 73 to 111°]", "Tl": "6 Br (4 at 3.19 and 2 at 3.21 Å) [TlBr₆ octahedron, angles 80 to 104°]", "Ru": "6 Br (4 at 2.49 and 2 at 2.51 Å) [RuBr₆ octahedron]", "Br1": "1 Ru at 2.49 Å, 1 Na at 2.91 Å and 1 Tl at 3.19 Å", "Br2": "1 Ru at 2.49 Å, 1 Na at 2.91 Å and 1 Tl at 3.19 Å", "Br3": "1 Ru at 2.51 Å, 1 Na at 2.87 Å and 1 Tl at 3.21 Å"}, "lowest_mixture_of_other_formulas": [{"formula": "Tl2RuBr6", "space_group": "P2_1/c", "share_of_atoms": 0.5, "formation_energy_eV_per_atom": -0.677, "structure_is_from": "Alexandria"}, {"formula": "RuBr4", "space_group": "Pbca", "share_of_atoms": 0.278, "formation_energy_eV_per_atom": -0.344, "structure_is_by_analogy": true}, {"formula": "NaBr", "space_group": "Fm-3m", "share_of_atoms": 0.222, "formation_energy_eV_per_atom": -1.8, "structure_is_from": "the Materials Project"}], "energy_above_that_mixture_meV_per_atom": 71}, "structure": {"cell": {"a": 7.409, "b": 11.651, "c": 6.584, "beta": 92.05}, "sites": [["Na", "2a", 0, 0, 0], ["Tl", "2b", 0, 0.3077, 0.5], ["Ru", "2a", 0, 0.6463, 0], ["Br", "4c", 0.1443, 0.7997, 0.2124], ["Br", "4c", 0.1626, 0.4998, 0.2128], ["Br", "4c", 0.2455, 0.1387, 0.2406]], "relaxed_in": "r²SCAN+rVV10", "before_relaxation": {"source": "a calculated one from the Alexandria database", "space_group": "P312", "cell": {"a": 7.271, "c": 6.736}, "sites": [["Na", "1a", 0, 0, 0], ["Tl", "1d", "1/3", "2/3", 0.5], ["Ru", "1e", "2/3", "1/3", 0], ["Br", "6l", 0.3795, 0.0594, 0.7823]]}}, "notes_on_the_results": {"notes": ["The crystal's relaxation began in space group P312 with 9 atoms in the primitive cell, and didn't keep that symmetry.", "Through its 6 Br, Na shares edges with 3 Ru, and corners with 6 Tl. Through its 6 Br, Tl shares corners with 6 Na and 6 Ru. Through its 6 Br, Ru shares edges with 3 Na, and corners with 6 Tl.", "Spin–orbit coupling changes the gap by at most a third, and on average narrows the direct gaps by under a third of the least one, so the bands are taken not to be inverted by it."], "on_the_method": {"known_error": "On compounds with a large volume per atom in our tests, it missed measured formation enthalpies by 0.06 eV per atom and volumes by 1.7% on average. Its competing phases and elements may have used any of our builds. Put on one zero, their energies agreed within 0.13 meV per atom in nine of ten, but about one magnetic run in fifty ended in another state."}}, "run_times": {"relaxation_and_ground_state": ["The learned potential PET-MAD, first guess at the structure, which DFT may not use (9 atoms): 8 s on 4 vCPUs (Intel Xeon).", "Our DFT code, r²SCAN+rVV10 single point, 5 runs (9 atoms): from 13 s (80 k-points, light settings) to 33 s (4×4×4 k-mesh, spin-polarised) on 4 vCPUs (Intel Xeon), summing to 2.1 min.", "Our DFT code, r²SCAN+rVV10 single point, 5 runs (spin-polarised): from 10 s (9 atoms, 192 k-points) to 76 s (36 atoms, 32 k-points, light settings) on 16 vCPUs (Intel Xeon), summing to 2.6 min.", "Our DFT code, r²SCAN+rVV10 relaxation, 8 runs (spin-polarised): from 17 s (9 atoms, 392 k-points, 2 steps) to 6.3 min (36 atoms, 96 k-points, 2 steps) on 16 vCPUs (Intel Xeon), summing to 19 min.", "Our DFT code, r²SCAN+rVV10 single point (18 atoms, 48 k-points, spin-polarised, light settings): 13 s on 16 vCPUs (Intel Xeon).", "Our DFT code, r²SCAN+rVV10 single point with band energies, 4 runs (18 atoms, spin-polarised): from 41 s (24 k-points, bands at 14 k-points) to 3.1 min (192 k-points, bands at 89 k-points) on 16 vCPUs (Intel Xeon), summing to 8.4 min.", "Our DFT code, r²SCAN+rVV10+SOC single point with band energies, 2 runs (18 atoms, 24 k-points): 85 s (bands at 14 k-points) and 2.2 min (with a search for the band edges over many further k-points) on 16 vCPUs (Intel Xeon).", "Together these used 9.2 vCPU-hours."]}}